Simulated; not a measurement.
{"formula": "NbW7", "space_group": "P4/mmm", "property": "electric field gradients and quadrupole couplings", "method": {"name": "r²SCAN", "program": "dft", "known_error": "In our tests on 74 crystals, 83 quadrupole couplings of various elements lay typically 10% from the measured ones, and within 25% four times in five, though small ones can be far off."}, "notes": ["The gradients are for atoms at rest. Vzz is the tensor's principal value of largest size. A coupling is the size of eQVzz/h, for the isotope's tabulated quadrupole moment Q (Stone, IAEA, INDC(NDS)-0833, 2021). A site's number counts its element's sites in the structure's order.", "Spin–orbit coupling is left out, which can move the gradients at and beside W. In our tests it moved some heavy elements' by next to nothing, and Bi's in Bi₂Se₃ by over half.", "We haven't compared a gradient at W1, W2, W3 and W4 with measurement, so the known error doesn't cover it."], "caution": "Some of these results are doubtful; see the notes after them.", "values": {"sites": {"Nb": {"Vzz_1e21_V_per_m2": 0.82, "asymmetry": 0.0, "Vzz_axis": "along c", "isotope": "93Nb", "quadrupole_coupling_size_MHz": 6.35, "highest_NQR_line_MHz": 1.06}, "W1": {"Vzz_1e21_V_per_m2": -6.43, "asymmetry": 0.0}, "W2": {"Vzz_1e21_V_per_m2": 7.04, "asymmetry": 0.0}, "W3": {"Vzz_1e21_V_per_m2": -1.76, "asymmetry": 0.0}, "W4": {"Vzz_1e21_V_per_m2": -3.83, "asymmetry": 0.92}}}, "structure": {"cell": {"a": 4.498, "c": 6.373}, "sites": [["Nb", "1a", 0, 0, 0], ["W", "1b", 0, 0, 0.5], ["W", "1c", 0.5, 0.5, 0], ["W", "1d", 0.5, 0.5, 0.5], ["W", "4i", 0, 0.5, 0.2521]], "relaxed_in": "r²SCAN", "starting_structure": "a calculated one from the Open Quantum Materials Database"}, "ground_state": {"method": "r²SCAN", "program": "dft", "energy_above_hull_meV_per_atom": 2, "magnetic_order": "none"}, "notes_on_the_results": {"notes": ["At Nb, a coarser mesh of k-points changes the gradient by 16%.", "By Löwdin's projections, Nb's d orbitals hold 4.39 electrons, and dxy + dx²−y² − (dxz + dyz)/2 − dz² is 0.00, with z along the axis of Vzz. These counts move charge from anions to cations, so they compare only between sites with like neighbours, and to about 0.03 electron. A positive imbalance makes Vzz more positive, but uneven p orbitals, which aren't counted, often outweigh it.", "At W1, W2, W3 and W4, a coarser mesh of k-points may change the gradient by up to a quarter, or by 0.04 × 10²¹ V/m² where it is small.", "Where the asymmetry is near 1, Vzz's sign and axis say little."]}, "run_times": {"this_property": ["r²SCAN single point with electric field gradients (8 atoms, 2,916 k-points): 10 s on 16 vCPUs (AMD EPYC).", "r²SCAN single point with electric field gradients (8 atoms, 1,372 k-points): 21 s on 4 vCPUs (AMD EPYC).", "r²SCAN single point (8 atoms, 640 k-points): 17 s on 4 vCPUs (AMD EPYC).", "Together these used 5.2 vCPU-minutes."]}}